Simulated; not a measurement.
{"material": "amorphous SiO₂/largely crystalline HfO₂ with an oxide layer of 75% Ta and 25% Cs", "family": "dipole layers between amorphous silica and largely crystalline hafnia", "design": {"dopant": "Ta", "codopant": "Cs", "share": 25}, "added_cations_1e14_per_cm2": {"Cs": 1.81, "Ta": 5.44}, "method": "Learned potentials made this structure. NEP89 quenched the two films, and PET-MAD relaxed them, and then, with every mass set to 25 u, melted the middle of the stack at 5000 K, held it at 3200 K for 4.5 ps, cooled it to 1400 K in 9 ps and then to 100 K, and relaxed it. r²SCAN at 500 eV (PAW, Γ point, dipole correction) then relaxed it for up to 12 steps, towards 0.12 eV/Å. Atoms tagged 0 stayed where the potentials put them, and those tagged 2 moved as one body. The undoped stacks' and crystalline oxides' values were calculated beforehand in the DFT code, with the same PAW files. A threshold shift is the vacuum step of a blank, which is the same stack with a layer of HfO₂, less this stack's.", "check_against_measurements": "This method missed its check: for six elements, differences between mean shifts were 0.32 V off, where 0.25 was allowed and predicting no change gives 0.44. That supports a large change's direction, and not its size. The other quantities are unchecked. No measured shift was compared for Cs.", "limits": "There is no silicon channel, gate metal or fixed charge, and the layer was put at the interface by hand. The potentials have no explicit long-range electrostatics. PET-MAD's energies favour large dipoles more than r²SCAN's do, so it probably exaggerates differences between layers. The slab's free faces can set its gap. The melt's height is fixed by an assumed volume for each oxide, which the added thickness mostly repeats.", "note": "This is one small glass. Its step scatters from glass to glass by 0.6 to 1.2 V, depending on the layer, so only the mean of many is a prediction. A state's shares are as the DFT code divides it among the atoms, and another division would give other shares.", "zero_of_the_shifts": "The blank only adds HfO₂ to HfO₂, which should shift nothing, yet its vacuum step lies 0.26 ± 0.05 V from that of the stack with no layer, for an unknown cause. So the zero of these shifts is unsure by about that much, and those from the blank were mostly more negative than the measured ones.", "threshold_shift_of_all_cells_V": {"mean": -0.837, "standard_error": 0.093, "cells": 128, "mean_from_the_stack_with_no_layer": -0.572}, "r2SCAN": {"vacuum_step_hafnia_less_silica_eV": -1.964, "slab_gap_eV": 2.487, "highest_filled_state_shares": {"Si": 0.05, "O": 0.94, "Hf": 0.0, "Ta": 0.0, "Cs": 0.01}, "lowest_empty_state_shares": {"Si": 0.01, "O": 0.34, "Hf": 0.04, "Ta": 0.6, "Cs": 0.0}, "threshold_shift_V": -0.057, "largest_force_left_eV_per_angstrom": 0.052, "dopants": {"Cs": {"effective_coordination_number": 6.8, "oxygen_bond_angstrom": 3.255, "share_of_its_oxygens_on_Si": 0.65, "share_of_its_oxygens_on_Hf": 0.41}, "Ta": {"effective_coordination_number": 4.89, "oxygen_bond_angstrom": 1.934, "share_of_its_oxygens_on_Si": 0.26, "share_of_its_oxygens_on_Hf": 0.67}}, "Si_O_Si_bridges": 43, "oxygens_on_one_Si": 10, "O_O_bonds": 0}, "structure_from_the_learned_potentials": {"cell_angstrom": [10.5, 10.5, 30.0], "elements": "Si O Si O Si O Si Si O O O Si O Si O O O Si O O O O Si O Si O O O O Si O O O O O O Si Si Si Si Si O O O O O Si O O O O O O O O O Si O O O Si Si O O O Si O Si O O Si Si O O Hf Hf O O Hf O Hf O O O O Hf Hf O Hf O Hf O O Hf O O O O O Hf O Hf O O O O Hf O O O O Hf O O Hf O O Hf Hf O O Hf O Hf Hf O Hf O O O Hf O O O Hf O O O O O O Hf Hf O O O O Ta O Cs Ta O O Ta Ta O O Cs O O O O O Ta Ta O O O", "tags": "010100001111110111111101100110010010111010000111100000100001010011010010121221122121122112221112211121211111221211112211122212121221221222121222111111111111111111111111", "positions_angstrom": [[3.743, 9.258, 7.397], [4.876, 3.739, 11.018], [0.996, 9.025, 6.556], [2.22, 0.108, 12.746], [5.669, 6.847, 7.563], [3.729, 0.395, 7.611], [1.188, 6.043, 6.236], [9.689, 3.949, 6.005], [7.658, 9.857, 12.723], [1.679, 10.249, 10.223], [10.011, 3.76, 12.446], [8.72, 1.153, 9.432], [1.26, 7.725, 10.448], [0.544, 4.866, 11.685], [6.398, 7.084, 8.988], [7.711, 3.54, 15.129], [3.659, 8.999, 14.455], [6.608, 3.181, 13.976], [0.242, 4.656, 10.072], [9.63, 0.998, 12.612], [5.238, 6.332, 11.719], [3.41, 1.579, 10.82], [3.985, 4.706, 6.358], [5.853, 1.272, 10.805], [2.239, 9.354, 13.79], [5.349, 4.508, 5.432], [6.988, 3.467, 7.266], [8.95, 2.374, 10.464], [4.691, 0.763, 13.637], [10.188, 5.199, 8.67], [9.614, 4.097, 7.632], [0.99, 2.021, 11.265], [8.946, 6.193, 8.955], [3.477, 3.138, 6.596], [10.339, 6.315, 12.13], [4.702, 2.614, 8.678], [5.897, 4.861, 11.531], [6.152, 7.619, 12.165], [4.709, 2.329, 10.277], [4.295, 1.884, 7.293], [9.971, 2.32, 11.729], [2.595, 9.152, 6.248], [4.532, 5.652, 7.608], [8.241, 4.316, 5.299], [0.747, 9.041, 8.166], [2.008, 4.782, 12.185], [0.604, 7.716, 11.931], [7.54, 7.408, 11.244], [10.032, 8.896, 12.191], [8.18, 1.117, 6.261], [0.695, 7.567, 5.889], [9.844, 1.242, 8.271], [0.072, 10.287, 6.067], [0.232, 5.026, 5.419], [8.812, 10.312, 10.349], [2.716, 5.594, 5.832], [6.854, 4.629, 6.114], [5.634, 1.477, 6.481], [7.288, 1.22, 8.672], [6.459, 4.441, 12.997], [9.772, 1.103, 6.619], [9.046, 10.124, 11.959], [5.046, 8.304, 7.06], [3.22, 8.6, 8.79], [7.119, 4.98, 10.455], [7.596, 6.434, 9.888], [6.85, 6.189, 6.624], [1.742, 8.869, 9.422], [0.929, 5.877, 7.847], [10.278, 2.436, 5.821], [2.079, 0.853, 11.305], [7.044, 1.832, 7.176], [1.298, 9.781, 15.067], [3.169, 3.134, 22.688], [5.757, 1.35, 19.214], [1.92, 6.626, 24.274], [6.024, 4.88, 24.698], [6.949, 10.122, 18.871], [3.071, 10.122, 20.54], [0.774, 4.877, 24.701], [1.921, 3.128, 24.274], [4.385, 1.34, 21.024], [8.419, 3.127, 22.688], [1.848, 1.316, 20.853], [6.126, 1.783, 17.044], [9.832, 8.376, 23.17], [7.171, 3.128, 24.275], [4.514, 10.235, 19.048], [3.035, 2.983, 20.582], [0.776, 8.377, 24.694], [4.583, 8.38, 23.17], [5.698, 10.13, 22.885], [9.538, 2.917, 19.011], [5.454, 4.74, 19.248], [8.845, 4.651, 17.403], [0.776, 1.378, 24.697], [8.418, 6.631, 22.688], [0.474, 1.116, 17.165], [1.441, 3.421, 19.426], [5.153, 8.096, 15.338], [3.217, 4.882, 24.646], [7.978, 6.606, 20.601], [0.446, 6.625, 22.885], [1.363, 6.372, 19.568], [4.412, 8.422, 21.025], [1.799, 8.502, 20.79], [8.268, 10.132, 20.536], [9.512, 8.329, 21.088], [0.448, 3.128, 22.884], [3.167, 10.128, 22.686], [1.253, 8.34, 17.471], [9.833, 4.876, 23.171], [4.085, 4.895, 20.998], [7.103, 1.38, 20.719], [0.409, 1.432, 19.388], [1.924, 10.43, 18.834], [8.468, 1.382, 24.646], [1.919, 10.127, 24.271], [0.27, 8.228, 19.483], [4.377, 2.933, 19.087], [9.824, 10.073, 19.21], [9.833, 1.379, 23.17], [6.025, 1.378, 24.7], [7.169, 6.629, 24.273], [8.27, 3.135, 20.596], [3.218, 8.378, 24.645], [3.145, 6.812, 20.5], [3.217, 1.38, 24.639], [3.608, 6.807, 16.016], [8.465, 4.88, 24.643], [4.583, 4.88, 23.171], [9.567, 4.847, 20.886], [8.468, 8.379, 24.646], [8.417, 10.13, 22.689], [10.453, 4.849, 18.82], [5.697, 3.129, 22.886], [3.168, 6.629, 22.688], [6.026, 8.381, 24.697], [5.255, 2.882, 14.861], [0.444, 10.127, 22.884], [9.331, 6.747, 19.049], [4.585, 1.378, 23.169], [7.171, 10.129, 24.275], [5.697, 6.63, 22.883], [6.064, 6.661, 19.471], [5.96, 9.983, 15.502], [6.979, 4.786, 20.761], [2.557, 6.655, 17.511], [3.609, 5.504, 18.618], [9.232, 6.81, 15.08], [6.019, 0.327, 12.411], [5.856, 8.1, 17.273], [1.116, 5.454, 17.175], [1.667, 10.292, 16.893], [5.014, 1.055, 15.589], [9.616, 1.394, 21.047], [7.015, 1.846, 13.198], [2.227, 3.676, 14.627], [7.062, 8.464, 20.609], [6.034, 4.888, 17.213], [5.404, 9.041, 11.88], [3.584, 7.924, 18.775], [6.944, 3.164, 18.921], [7.347, 3.664, 16.999], [5.652, 8.573, 19.058], [6.295, 7.49, 13.816], [3.331, 0.711, 16.404], [1.706, 7.995, 13.087]]}, "structure_after_r2SCAN": {"cell_angstrom": [10.5, 10.5, 30.0], "elements": "Si O Si O Si O Si Si O O O Si O Si O O O Si O O O O Si O Si O O O O Si O O O O O O Si Si Si Si Si O O O O O Si O O O O O O O O O Si O O O Si Si O O O Si O Si O O Si Si O O Hf Hf O O Hf O Hf O O O O Hf Hf O Hf O Hf O O Hf O O O O O Hf O Hf O O O O Hf O O O O Hf O O Hf O O Hf Hf O O Hf O Hf Hf O Hf O O O Hf O O O Hf O O O O O O Hf Hf O O O O Ta O Cs Ta O O Ta Ta O O Cs O O O O O Ta Ta O O O", "tags": "010100001111110111111101100110010010111010000111100000100001010011010010121221122121122112221112211121211111221211112211122212121221221222121222111111111111111111111111", "positions_angstrom": [[3.743, 9.258, 7.397], [4.908, 3.687, 11.063], [0.996, 9.025, 6.556], [2.32, 0.082, 12.706], [5.669, 6.847, 7.563], [3.729, 0.395, 7.611], [1.188, 6.043, 6.236], [9.689, 3.949, 6.005], [7.714, 9.822, 12.703], [1.656, 10.22, 10.226], [10.058, 3.735, 12.432], [8.721, 1.147, 9.428], [1.273, 7.68, 10.413], [0.571, 4.853, 11.671], [6.398, 7.084, 8.988], [7.971, 3.496, 14.981], [3.803, 8.955, 14.363], [6.794, 3.182, 13.892], [0.244, 4.648, 10.066], [9.692, 0.964, 12.59], [5.279, 6.3, 11.702], [3.44, 1.532, 10.766], [3.985, 4.706, 6.358], [5.886, 1.236, 10.775], [2.368, 9.317, 13.73], [5.349, 4.508, 5.432], [6.988, 3.467, 7.266], [8.972, 2.356, 10.471], [4.752, 0.834, 13.58], [10.188, 5.199, 8.67], [9.614, 4.097, 7.632], [1.039, 2.007, 11.257], [8.946, 6.193, 8.955], [3.477, 3.138, 6.596], [10.374, 6.3, 12.132], [4.702, 2.614, 8.678], [5.941, 4.832, 11.496], [6.214, 7.583, 12.114], [4.739, 2.303, 10.268], [4.295, 1.884, 7.293], [10.016, 2.296, 11.716], [2.595, 9.152, 6.248], [4.532, 5.652, 7.608], [8.241, 4.316, 5.299], [0.747, 9.041, 8.166], [2.041, 4.789, 12.142], [0.654, 7.688, 11.907], [7.59, 7.374, 11.205], [10.088, 8.872, 12.166], [8.18, 1.117, 6.261], [0.695, 7.567, 5.889], [9.844, 1.242, 8.271], [0.072, 10.287, 6.067], [0.232, 5.026, 5.419], [8.829, 10.298, 10.334], [2.716, 5.594, 5.832], [6.854, 4.629, 6.114], [5.634, 1.477, 6.481], [7.288, 1.22, 8.672], [6.613, 4.442, 12.923], [9.772, 1.103, 6.619], [9.094, 10.098, 11.938], [5.046, 8.304, 7.06], [3.22, 8.6, 8.79], [7.111, 4.948, 10.372], [7.6, 6.412, 9.852], [6.85, 6.189, 6.624], [1.742, 8.849, 9.413], [0.929, 5.877, 7.847], [10.278, 2.436, 5.821], [2.112, 0.825, 11.276], [7.044, 1.832, 7.176], [1.451, 9.756, 15.017], [3.551, 3.105, 22.545], [6.125, 1.322, 19.095], [2.302, 6.597, 24.131], [6.406, 4.852, 24.555], [7.316, 10.105, 18.737], [3.444, 10.079, 20.399], [1.156, 4.848, 24.558], [2.303, 3.1, 24.131], [4.772, 1.316, 20.878], [8.801, 3.099, 22.546], [2.246, 1.286, 20.709], [6.471, 1.748, 16.91], [10.214, 8.347, 23.027], [7.553, 3.1, 24.132], [4.876, 10.213, 18.908], [3.419, 2.964, 20.436], [1.158, 8.348, 24.552], [4.965, 8.352, 23.027], [6.08, 10.101, 22.742], [9.905, 2.886, 18.886], [5.833, 4.722, 19.093], [9.222, 4.587, 17.242], [1.158, 1.35, 24.554], [8.8, 6.603, 22.545], [0.821, 1.134, 17.089], [1.809, 3.393, 19.311], [5.36, 8.115, 15.225], [3.599, 4.853, 24.504], [8.358, 6.583, 20.457], [0.828, 6.596, 22.742], [1.732, 6.344, 19.43], [4.796, 8.391, 20.881], [2.178, 8.459, 20.674], [8.636, 10.104, 20.392], [9.882, 8.297, 20.949], [0.83, 3.1, 22.741], [3.549, 10.099, 22.544], [1.607, 8.27, 17.36], [10.215, 4.848, 23.028], [4.477, 4.86, 20.866], [7.484, 1.355, 20.592], [0.784, 1.412, 19.274], [2.244, 10.339, 18.73], [8.85, 1.353, 24.503], [2.301, 10.098, 24.129], [0.655, 8.202, 19.362], [4.749, 2.912, 18.943], [10.178, 10.038, 19.071], [10.215, 1.35, 23.028], [6.407, 1.35, 24.557], [7.551, 6.601, 24.13], [8.639, 3.11, 20.46], [3.6, 8.35, 24.502], [3.525, 6.776, 20.354], [3.599, 1.352, 24.497], [3.927, 6.762, 15.911], [8.847, 4.851, 24.5], [4.965, 4.851, 23.028], [9.944, 4.823, 20.755], [8.85, 8.35, 24.504], [8.799, 10.101, 22.546], [10.815, 4.811, 18.675], [6.079, 3.1, 22.743], [3.55, 6.6, 22.545], [6.408, 8.353, 24.554], [5.461, 2.92, 14.814], [0.826, 10.099, 22.742], [9.709, 6.713, 18.91], [4.967, 1.35, 23.026], [7.553, 10.1, 24.132], [6.079, 6.602, 22.74], [6.455, 6.64, 19.312], [6.175, 10.005, 15.279], [7.358, 4.762, 20.614], [2.878, 6.612, 17.398], [3.981, 5.488, 18.514], [9.357, 6.798, 15.006], [6.073, 0.3, 12.38], [6.184, 8.127, 17.116], [1.486, 5.367, 17.052], [1.965, 10.268, 16.794], [5.263, 1.086, 15.498], [9.998, 1.361, 20.912], [7.116, 1.813, 13.132], [2.41, 3.56, 14.48], [7.435, 8.438, 20.468], [6.417, 4.851, 17.081], [5.454, 9.006, 11.865], [3.951, 7.899, 18.646], [7.313, 3.125, 18.788], [7.709, 3.603, 16.869], [6.02, 8.55, 18.915], [6.453, 7.437, 13.745], [3.606, 0.687, 16.338], [1.788, 7.974, 13.033]]}, "run_times": ["melt and quench of 2 cells with the learned potential PET-MAD, 64 runs (168 atoms): 2,110 to 6,771 s each on 4 vCPUs (AMD EPYC, Intel Xeon).", "r²SCAN relaxation, 128 runs (168 atoms): 144 to 1,174 s each on 16 vCPUs (AMD EPYC, Intel Xeon).", "HSE06 single point, 4 runs (168 atoms): 467 to 1,101 s each on 16 vCPUs (AMD EPYC)."]}